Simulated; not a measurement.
{"formula": "Y4Ga2O9", "space_group": "P2_1/c", "property": "point defect", "of": {"defect": "Cr on Ga's site", "site": ["Ga", "4e", 0.4463, 0.1678, 0.1209]}, "method": {"name": "r²SCAN supercell at one k-point, searched from several starting structures in PBEsol, corrected for its size, and set against HSE06's band edges", "program": "VASP 6.6.1, with our DFT code for the band edges and the permittivity, and pydefect 0.10.1 for the correction", "known_error": "Twenty-nine levels of Ti to Cu, nearly all in tetrahedral semiconductors, were 0.2 eV from measured ones on average, but both in gaps of over 3.5 eV were 0.8 too high; formation energies were 0.5 eV off for Schottky and Frenkel pairs, nearly all in halides, and a like calculation of neutral oxygen vacancies was 0.8 eV off."}, "notes": ["Charges from +3 to −3 were calculated, in a supercell of 120 atoms whose images lie 11.4 Å apart. There, at one mean-value k-point, away from Γ, VASP relaxed 42 defect structures with PBEsol, and then, with r²SCAN, the best at each charge that the defect held. A relaxation stops, often at its first step in the second functional, once it is predicted to gain under 4 meV more in the first or 8 meV in the second, and that gain is counted. One that runs out of steps may have up to 50 meV left. The size correction (after Kumagai and Oba) uses a static permittivity of 12.8 to 14.7 by axis.", "The remaining notes are on the crystal's structure and ground state.", "The gap in r²SCAN is typically 20 to 30% too narrow, by our tests."], "caution": "Some of these results are doubtful; see the notes after them.", "structure": {"cell": {"a": 7.359, "b": 10.535, "c": 11.307, "beta": 107.87}, "sites": [["Y", "4e", 0.0841, 0.115, 0.4095], ["Y", "4e", 0.236, 0.6183, 0.7201], ["Y", "4e", 0.2741, 0.1001, 0.7995], ["Y", "4e", 0.4079, 0.6309, 0.058], ["Ga", "4e", 0.0851, 0.6729, 0.3914], ["Ga", "4e", 0.4463, 0.1678, 0.1209], ["O", "4e", 0.0251, 0.5149, 0.3266], ["O", "4e", 0.0351, 0.2345, 0.7478], ["O", "4e", 0.1179, 0.7393, 0.5455], ["O", "4e", 0.1882, 0.0058, 0.6052], ["O", "4e", 0.3136, 0.2356, 0.9719], ["O", "4e", 0.3213, 0.7315, 0.387], ["O", "4e", 0.3342, 0.0009, 0.3915], ["O", "4e", 0.4333, -0.0018, 0.141], ["O", "4e", 0.4783, 0.2467, 0.7688]], "relaxed_in": "r²SCAN", "starting_structure": "a calculated one from the Materials Project"}, "values": {"host_band_gap_eV": 5.34, "stable_charges": [3, 2, 1, 0, -1, -2, -3], "transition_levels": [{"charges": "+3/+2", "above_valence_band_eV": 1.11, "below_conduction_band_eV": 4.23}, {"charges": "+2/+1", "above_valence_band_eV": 1.76, "below_conduction_band_eV": 3.57}, {"charges": "+1/0", "above_valence_band_eV": 3.5, "below_conduction_band_eV": 1.84}, {"charges": "0/-1", "above_valence_band_eV": 4.29, "below_conduction_band_eV": 1.04}, {"charges": "-1/-2", "above_valence_band_eV": 4.3, "below_conduction_band_eV": 1.04}, {"charges": "-2/-3", "above_valence_band_eV": 5.0, "below_conduction_band_eV": 0.34}], "formation_energy_with_fermi_level_at_valence_band_top_eV": {"+3": -5.0, "+2": -3.9, "+1": -2.13, "0": 1.37, "-1": 5.66, "-2": 9.96, "-3": 14.96}, "formation_energy_with_fermi_level_in_mid_gap_eV": 0.54, "growth_for_these_energies": {"favours_the_defect": "most", "chemical_potentials_from_elements_at_0_K_eV": {"Cr": -0.91, "Ga": 0.0}, "in_equilibrium_with": ["the phases into which the crystal would decompose, in its place", "solid Y₃Ga₅O₁₂ from the Materials Project", "solid Y₃Ga₃Cr₂O₁₂ from the Materials Project"]}, "unpaired_electrons": {"+3": 0, "+2": 1, "+1": 2, "0": 3, "-1": 4, "-2": 3, "-3": 4}, "capture_of_a_carrier": {"charge_before": 0, "captures": "hole", "zero_phonon_line_eV": 3.5, "relaxation_energy_eV": 1.4, "mean_phonon_energy_meV": 70, "huang_rhys_factor": 20.0, "classical_barrier_to_nonradiative_capture_eV": 0.79, "emission_peak_if_radiative_eV": 2.1, "emission_width_at_300_K_eV": 0.79}}, "ground_state": {"method": "r²SCAN", "program": "our DFT code", "energy_above_hull_meV_per_atom": 29, "magnetic_order": "none"}, "notes_on_the_results": {"notes": ["Aligned by the mean electrostatic potential, HSE06's valence-band top lies 0.76 eV below r²SCAN's, and its conduction-band bottom 0.31 eV above r²SCAN's, whose gap is 4.26 eV with the supercell's settings. Unless it is said below, a deep level stays put while those edges move, so its depth changes by that edge's shift.", "At a charge of +3, it has 4 O at 1.62 to 1.67 Å, where Ga had 4 O at 1.81 to 1.86 Å. At a charge of +2, with one unpaired electron and 90% of the atoms' spin on one Cr, it has 4 O at 1.66 to 1.72 Å, where Ga had 4 O at 1.81 to 1.86 Å. At a charge of +1, with two unpaired electrons and 95% of the atoms' spin on one Cr, it has 4 O at 1.73 to 1.80 Å, where Ga had 4 O at 1.81 to 1.86 Å. At a charge of 0, with three unpaired electrons and 94% of the atoms' spin on one Cr, it has 4 O at 1.83 to 1.90 Å, where Ga had 4 O at 1.81 to 1.86 Å. At a charge of −1, with four unpaired electrons and 90% of the atoms' spin on one Cr, it has 4 O at 1.88 to 2.07 Å, where Ga had 4 O at 1.81 to 1.86 Å, and lies 0.3 Å off the site.", "These energies put the crystal 29 meV per atom above its competing phases of other formulas, which is within the functional's error, so it is taken as level with them, which narrows the chemical potentials' range or fixes them.", "At a charge of 0 the defect can capture a hole from the valence-band top, which frees 3.50 eV. The atoms then move, by 2.4 amu^½ Å in mass-weighted distance, and give 1.40 eV to phonons, so the emission peaks at 2.10 eV. Of that relaxation, 0.34 eV is the correction for the cell's size, mostly for the ions' polarisation beyond it. The motion and its forces are only those within the cell. By the forces that set off that motion, the phonons' mean energy is 70 meV, and so the Huang–Rhys factor is 20. That makes the band 0.74 eV wide at half its height in the cold, and 0.79 eV at 300 K. The two states' parabolas cross 0.79 eV up, which is the classical barrier to capture without light. Any error in HSE06's gap passes into these energies. Stiff modes rule the phonons' mean energy, so the Huang–Rhys factor is a lower bound. This isn't the light of a transition within Cr's own d or f shells, which wasn't calculated. The hole is taken from its band's edge, though by this method it first traps itself in this crystal, by 0.83 eV, which would lower the zero-phonon line by as much. In our tests in GaN, this method's emission peaks were 0.15 to 0.9 eV too low.", "It didn't settle on every site, so a lower one may have been missed. Where Cr has a partly filled d or f shell, its levels are less sure, since r²SCAN misplaces such a shell.", "O₂ is taken as no richer than at 1000 K and 1 bar, and all else is at 0 K. With the Fermi level less than 2.13 eV above the valence-band top, or less than 0.36 eV below the conduction-band bottom, its energy is below zero, so it would form until it had pushed the Fermi level back.", "By this method, the last electron at a charge of −3 is bound hardly more deeply, if at all, than one that traps itself in the perfect crystal, which gains 0.65 eV with its self-interaction avoided. So it may belong or pass to the host, and that charge may not be stable. The charge −1 is stable by only 0.01 eV, which is within this method's error, so it may not be stable at all. Its structure at a charge of −2 and −3 isn't described here, and may differ by bonds that are broken or made. Only the nearest neighbours are listed, so longer bonds may be left out. HSE06 often makes so wide a gap too narrow, by a few tenths of an eV or, in the widest, by over 2 eV, so levels may lie further from one edge or both than is given, and one just inside the true gap may be missed. The edges' error also passes into the formation energies of charged states, and of those with a shallow or localised carrier."]}, "run_times": {"this_property": ["Our DFT code, r²SCAN single point (60 atoms, 12 k-points): 13 s on 16 vCPUs (Intel Xeon).", "Our DFT code, HSE06 single point with band energies (60 atoms, 6 k-points, bands at 1 k-point): 2.7 min on 32 vCPUs (Intel Xeon).", "Our DFT code, r²SCAN single point with band energies (60 atoms, 24 k-points, bands at 4 k-points): 22 s on 16 vCPUs (Intel Xeon).", "Our DFT code, r²SCAN DFPT Γ-point phonons, permittivity and Born charges with their ground state (60 atoms, 12 k-points, further k-points of its own for the field's response): 8.4 min on 16 vCPUs (Intel Xeon).", "pydefect, finite-size charge corrections, 48 runs: 2 to 4 s each on 4 vCPUs, summing to 2.0 min.", "Its runs, timed or not, include those on the perfect crystal, and any on an element, but not those behind its hull of competing phases."]}}